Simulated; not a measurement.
{"formula": "Ba3Co2RuO9", "space_group": "Cm", "property": "phonon spectrum", "method": {"name": "harmonic phonons by finite displacements in r²SCAN+U", "program": "The DFT code for the forces and phonopy 4.13 for the interpolation, with our own scripts for the force constants and sums", "known_error": "In our tests of r²SCAN on magnetic insulators, mostly with a U, the highest optical frequency at Γ, without any longitudinal shift, was typically 1% from the measured one and at worst 35% (17 crystals), and the entropy, which lacks the spins' part, up to 22% too low (4)."}, "notes": ["The force constants are from frozen waves at 8 distinct wavevectors, on a superlattice that is at least 11 Å across.", "Its magnetic state has less symmetry than its space group, as has any distortion that comes with it, which can split modes, and where it makes two kinds of one named point, the softer is listed.", "The LO–TO splitting is from Born charges and ε∞ found by perturbation theory with PBEsol+U, on the crystal as relaxed in PBEsol+U, with a U of 3.32 eV on Co and 3.5 eV on Ru, so the longitudinal modes and the highest frequency are less sure than the rest.", "The optical frequencies at Γ are without the shift of the longitudinal modes.", "The sums over the modes are given whether or not the crystal survives to each temperature, and leave out anharmonicity, thermal expansion and the spins' part.", "An instability between the calculated wavevectors could be missed, as could a weak one to a uniform strain.", "The Debye temperature is that of a Debye spectrum with the same mean frequency, and can lie far from the usual one, which rests on the sound waves.", "The dispersion's lines are in the reciprocal axes of the conventional cell, and run from Γ up to the wave that doubles the primitive cell. A point with * is interpolated, which is least sure for the lowest branches, and can make a real mode imaginary. At ζ = 0 the longitudinal modes have their shift for that direction. The moments make some equivalent directions unlike. Each line is only one of those, and its indices don't say which.", "Wavevectors q are in the reciprocal axes of the conventional cell.", "The remaining notes are on the crystal's structure and ground state.", "r²SCAN+U can choose the wrong magnetic order, or give one to a crystal that really has none.", "With a U, an order of the d orbitals can distort a crystal far more than it really does."], "caution": "Some of these results are doubtful; see the notes after them.", "values": {"has_imaginary_modes": false, "highest_frequency_cm-1": 736, "optical_frequencies_at_gamma_cm-1": [77, 82, 90, 94, 101, 108, 110, 127, 135, 138, 141, 158, 209, 215, 229, 244, 268, 287, 296, 303, 306, 330, 333, 387, 392, 392, 407, 424, 427, 434, 446, 487, 494, 517, 545, 553, 560, 611, 622, 626, 628, 721], "highest_longitudinal_frequency_at_gamma_cm-1": 731, "frequencies_at_zone_boundary_cm-1": {"q = (0, 0, 1/2)": [30, 37, 70, 70, 79, 85, 97, 109, 116, 123, 130, 133, 153, 164, 166, 179, 202, 221, 247, 265, 284, 287, 296, 305, 345, 349, 372, 383, 412, 422, 425, 436, 437, 449, 481, 507, 553, 557, 559, 587, 611, 621, 628, 651, 736], "q = (1/2, 1/2, 0)": [64, 72, 78, 87, 89, 97, 99, 107, 112, 138, 139, 146, 177, 188, 194, 209, 238, 239, 244, 273, 281, 290, 297, 314, 325, 345, 386, 402, 409, 426, 429, 435, 442, 465, 490, 505, 512, 541, 551, 585, 605, 616, 617, 700, 706], "q = (1, 0, 0)": [64, 76, 82, 83, 97, 99, 101, 116, 126, 127, 130, 158, 171, 178, 185, 211, 216, 229, 240, 279, 287, 295, 299, 301, 328, 340, 388, 396, 413, 421, 427, 442, 449, 456, 476, 499, 530, 550, 556, 578, 601, 614, 623, 679, 719], "q = (1/2, 1/2, 1/2)": [64, 76, 82, 84, 97, 99, 100, 115, 126, 127, 129, 168, 175, 183, 204, 212, 214, 229, 238, 272, 280, 284, 294, 314, 328, 368, 378, 411, 411, 422, 431, 435, 442, 457, 499, 505, 530, 539, 557, 580, 603, 608, 617, 690, 714], "q = (1, 0, 1/2)": [64, 72, 79, 85, 89, 96, 98, 108, 112, 137, 142, 143, 178, 192, 196, 212, 228, 239, 242, 260, 269, 301, 308, 314, 322, 336, 389, 393, 400, 424, 431, 442, 446, 458, 485, 494, 524, 536, 551, 584, 602, 621, 625, 689, 711]}, "dispersion_cm-1": {"(ζ, 0, 0)": {"ζ = 0": [0, 0, 0, 79, 83, 90, 94, 103, 108, 110, 128, 136, 139, 157, 170, 209, 216, 229, 249, 273, 287, 298, 304, 310, 331, 334, 387, 392, 400, 408, 424, 427, 437, 446, 490, 496, 517, 551, 560, 576, 621, 625, 627, 656, 726], "ζ = 1/2*": [50, 51, 76, 82, 93, 96, 105, 106, 111, 114, 131, 141, 153, 165, 176, 193, 227, 232, 260, 271, 284, 292, 299, 307, 331, 336, 386, 393, 409, 421, 423, 431, 446, 448, 485, 495, 525, 550, 553, 579, 612, 620, 625, 670, 723], "ζ = 1": [64, 76, 82, 83, 97, 99, 101, 116, 126, 127, 130, 158, 171, 178, 185, 211, 216, 229, 240, 279, 287, 295, 299, 301, 328, 340, 388, 396, 413, 421, 427, 442, 449, 456, 476, 499, 530, 550, 556, 578, 601, 614, 623, 679, 719]}, "(0, ζ, 0)": {"ζ = 0": [0, 0, 0, 77, 83, 90, 94, 101, 108, 110, 127, 136, 141, 158, 175, 210, 216, 229, 249, 273, 287, 299, 304, 315, 330, 333, 387, 392, 392, 407, 425, 430, 434, 447, 487, 495, 517, 547, 560, 583, 611, 626, 627, 673, 721], "ζ = 1/2*": [63, 72, 78, 79, 93, 101, 106, 108, 117, 131, 149, 152, 162, 173, 197, 217, 228, 242, 253, 259, 277, 298, 303, 313, 327, 342, 388, 400, 413, 418, 427, 440, 443, 463, 484, 506, 512, 538, 564, 583, 606, 611, 619, 700, 706], "ζ = 1": [64, 76, 82, 83, 97, 99, 101, 116, 126, 127, 130, 158, 171, 178, 185, 211, 216, 229, 240, 279, 287, 295, 299, 301, 328, 340, 388, 396, 413, 421, 427, 442, 449, 456, 476, 499, 530, 550, 556, 578, 601, 614, 623, 679, 719]}, "(0, 0, ζ)": {"ζ = 0": [0, 0, 0, 82, 85, 90, 94, 108, 110, 120, 127, 135, 138, 141, 158, 209, 215, 229, 244, 268, 287, 296, 306, 306, 332, 339, 387, 392, 407, 416, 424, 428, 434, 446, 493, 517, 541, 547, 553, 578, 611, 622, 626, 643, 731], "ζ = 1/4*": [26, 29, 63, 73, 79, 88, 93, 109, 115, 125, 132, 137, 139, 146, 151, 188, 215, 232, 262, 267, 278, 287, 292, 304, 341, 348, 382, 386, 409, 422, 424, 430, 435, 447, 487, 511, 547, 553, 556, 582, 611, 622, 628, 646, 734], "ζ = 1/2": [30, 37, 70, 70, 79, 85, 97, 109, 116, 123, 130, 133, 153, 164, 166, 179, 202, 221, 247, 265, 284, 287, 296, 305, 345, 349, 372, 383, 412, 422, 425, 436, 437, 449, 481, 507, 553, 557, 559, 587, 611, 621, 628, 651, 736]}}, "density_of_states": {"bin_width_cm-1": 40, "percent_of_modes": [0, 6, 13, 8, 7, 5, 7, 8, 4, 4, 10, 5, 5, 5, 3, 6, 1, 3, 1]}, "mean_frequency_cm-1": 324, "mean_frequency_by_element_cm-1": {"Ba": 99, "Co": 327, "Ru": 264, "O": 405}, "debye_temperature_of_the_mean_frequency_K": 622, "widest_gap_cm-1": 13, "branch_groups": [{"branches": 34, "range_cm-1": [0, 465], "kinetic_energy_percent": {"O": 52, "Ba": 26, "Co": 14}}, {"branches": 6, "range_cm-1": [476, 587], "kinetic_energy_percent": {"O": 80, "Co": 17}}, {"branches": 3, "range_cm-1": [594, 630], "kinetic_energy_percent": {"O": 88}}, {"branches": 2, "range_cm-1": [643, 736], "kinetic_energy_percent": {"O": 93}}], "zero_point_energy_meV_per_atom": 60.3, "vibrational_free_energy_meV_per_atom": {"50 K": 60, "100 K": 58, "200 K": 47, "298 K": 28, "600 K": -68, "1000 K": -250}, "vibrational_entropy_J_per_K_mol_atoms": {"50 K": 1.9, "100 K": 6.3, "200 K": 15.0, "298 K": 22.2, "600 K": 37.5, "1000 K": 49.7}, "isochoric_heat_capacity_J_per_K_mol_atoms": {"50 K": 4.0, "100 K": 9.0, "200 K": 16.1, "298 K": 19.8, "600 K": 23.4, "1000 K": 24.4}, "isochoric_specific_heat_at_298_K_J_per_g_K": 0.383, "mean_on_site_force_constant_N_per_m": {"Ba": 91, "Co": 457, "Ru": 558, "O": 180}, "rms_displacement_along_one_axis_at_298_K_Å": {"Ba": 0.085, "Co": 0.061, "Ru": 0.059, "O": 0.087}, "rms_displacement_along_one_axis_at_0_K_Å": {"Ba": 0.037, "Co": 0.035, "Ru": 0.03, "O": 0.058}, "rms_displacement_by_axis_at_298_K_Å": {"Ba": {"a": 0.078, "b": 0.078, "c": 0.095}, "Co": {"a": 0.062, "b": 0.062, "c": 0.059}, "Ru": {"a": 0.06, "b": 0.06, "c": 0.056}, "O": {"a": 0.087, "b": 0.087, "c": 0.088}}}, "structure": {"cell": {"a": 9.864, "b": 5.681, "c": 7.787, "beta": 114.71}, "sites": [["Ba", "2a", 0, 0, 0], ["Ba", "2a", 0.2104, 0, 0.6295], ["Ba", "2a", 0.4349, 0, 0.2996], ["Co", "2a", 0.7212, 0, 0.1603], ["Co", "2a", 0.8366, 0, 0.5038], ["Ru", "2a", 0.5985, 0, 0.7969], ["O", "2a", 0.5134, 0, 0.9864], ["O", "2a", 0.7202, 0, 0.6573], ["O", "2a", 0.9253, 0, 0.3304], ["O", "4b", 0.2055, 0.2819, 0.3276], ["O", "4b", 0.2375, 0.279, 0.9891], ["O", "4b", 0.4702, 0.2518, 0.6581]], "relaxed_in": "r²SCAN+U (U = 2.3 eV on Co)", "starting_structure": "a guess, made by putting other elements into another crystal's structure, and relaxing or resizing it with learned potentials"}, "ground_state": {"method": "r²SCAN+U", "program": "dft", "energy_above_hull_meV_per_atom": 10, "magnetic_order": "antiferromagnetic"}, "notes_on_the_results": {"notes": ["The zone's boundary is listed only where a wave doubles the cell. The softest mode there has 38% of its kinetic energy on O, 37% on Ba and 18% on Ru. O moves furthest.", "The forces are those of its calculated antiferromagnetic order at 0 K.", "Its d or f orbitals are ordered, and how its modes split depends on which of their states the search found.", "The remaining notes are on the crystal's structure and ground state.", "The crystal's structure is within 0.1 Å of space group R3m.", "The crystal's relaxation began in space group R3m with 15 atoms in the primitive cell, and didn't keep that symmetry.", "Against the structure on which the magnetic orders were first compared, the lowest one's relaxation shifts atoms by up to 0.06 Å.", "The crystal has moments on Ru, which has no U, and in our tests on such compounds the gap in r²SCAN+U was typically a third of HSE06's.", "The ground state leaves out spin–orbit coupling, which is strong on Ru, and can change or remove the moments, and with them the order and any gap."]}, "run_times": {"this_property": ["r²SCAN+U single point, 424 runs (spin-polarised): from 34 s (30 atoms, 72 k-points) to 4.0 min (60 atoms, 36 k-points) on 16 vCPUs, summing to 14 h.", "PBEsol+U single point, 3 runs (30 atoms, spin-polarised): from 18 s (24 k-points) to 69 s (128 k-points) on 16 vCPUs (AMD EPYC), summing to 1.8 min.", "PBEsol+U search for the lowest filling of the orbitals (30 atoms, 8 k-points, spin-polarised, light settings): 10 min on 4 vCPUs (AMD EPYC).", "PBEsol+U relaxation, 2 runs (30 atoms, spin-polarised): 80 s (120 k-points, 2 steps) and 2.0 min (60 k-points, 11 steps) on 16 vCPUs (AMD EPYC).", "PBEsol+U single point with band energies, 2 runs (30 atoms, 120 k-points, spin-polarised): 76 s (bands at 52 k-points) and 3.0 min (bands at 219 k-points) on 16 vCPUs (AMD EPYC).", "PBEsol+U DFPT permittivity and Born charges with their ground state (30 atoms, 120 k-points, 288-point k-mesh for the field's response in a reduced basis, spin-polarised): 18 min on 32 vCPUs (Intel Xeon).", "phonopy, phonon spectrum and thermal properties from given force constants (15 atoms): 20 s on 4 vCPUs (Intel Xeon).", "phonopy, phonon density of states from given force constants (15 atoms): 10 s on 4 vCPUs (Intel Xeon).", "phonopy, phonon dispersion from given force constants (15 atoms): 2 s on 4 vCPUs (Intel Xeon).", "Together these used 235 vCPU-hours."]}}